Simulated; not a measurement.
{"formula": "BaZn2As2", "space_group": "Pnma", "property": "relaxed structure and ground state", "method": {"name": "BEEF-vdW", "program": "VASP 6.6.1", "in_general": "The crystal is relaxed with density functional theory in VASP, a plane-wave PAW code, using BEEF-vdW, a nonlocal van der Waals functional that was trained on molecules, solids and surfaces, with spin. DFT starts from a learned potential's guess (PET-MAD or PET-OMat) where that lies near the starting structure, and from the starting structure too where the guess goes far. A few collinear magnetic orders are tried wherever a moment survives, and the relaxation keeps the starting symmetry unless such an order lowers it. All this is at 0 K, for perfectly ordered crystals, without zero-point energy, spin–orbit coupling or a Hubbard U. VASP gives the energies, forces and stresses, and our own optimiser moves the atoms and the cell, with the stress corrected for the finite cutoff."}, "structure": {"cell": {"a": 10.201, "b": 4.312, "c": 11.045}, "sites": [["Ba", "4c", 0.2485, 0.25, 0.3258], ["Zn", "4c", 0.0505, 0.25, 0.6172], ["Zn", "4c", 0.0987, 0.25, 0.0506], ["As", "4c", 0.3495, 0.25, 0.0384], ["As", "4c", 0.479, 0.25, 0.6604]], "relaxed_in": "BEEF-vdW", "starting_structure": "a measured one from the Crystallography Open Database", "before_relaxation": {"space_group": "Pnma", "cell": {"a": 10.01, "b": 4.246, "c": 10.91}, "sites": [["Ba", "4c", 0.2465, 0.25, 0.3248], ["Zn", "4c", 0.0498, 0.25, 0.6154], ["Zn", "4c", 0.0964, 0.25, 0.05], ["As", "4c", 0.348, 0.25, 0.0386], ["As", "4c", 0.4792, 0.25, 0.6618]]}}, "values": {"volume_Å3_per_atom": 24.29, "density_g_per_cm3": 5.71, "formation_energy_eV_per_atom": -0.696, "band_gap_eV": 0.46, "least_direct_gap_eV": 0.46, "magnetic_order": "none"}, "measured": ["Measured at an unlisted temperature: a = 10.010 Å, b = 4.246 Å and c = 10.910 Å (Zeitschrift für Naturforschung B 33, 151, 1978; COD 7221354). The relaxed volume is 4.8% larger. In the measured cell, the relaxed fractional coordinates put every atom within 0.03 Å of its measured place."], "notes_on_the_results": {"notes": ["Relaxed BaZn₂As₂: space group Pnma, 20 atoms in the primitive cell, 24.29 Å³ per atom, 5.71 g/cm³", "Neighbours: Ba has 7 As (3 at 3.34, 2 at 3.52 and 2 at 3.66 Å) and 3 Zn (1 at 3.40 and 2 at 3.64 Å) [2 more As at 4.34 to 4.38 Å]. Zn1 has 4 As (2 at 2.54, 1 at 2.56 and 1 at 2.68 Å) [ZnAs₄, with angles of 95, 113 and 116°]. Zn2 has 4 As (1 at 2.56, 2 at 2.60 and 1 at 2.63 Å) and 2 Zn at 3.15 Å [ZnAs₄ tetrahedron, angles 106 to 115°]. As1 has 4 Zn (2 at 2.54, 1 at 2.56 and 1 at 2.68 Å) and 3 Ba at 3.34 Å. As2 has 4 Zn (1 at 2.56, 2 at 2.60 and 1 at 2.63 Å) and 4 Ba (2 at 3.52 and 2 at 3.66 Å).", "Formation energy: −0.696 eV per atom, from bcc Ba (space group Im-3m), hcp Zn (space group P6_3/mmc) and grey As (space group R-3m).", "Magnetism: no moments survive from a start with parallel spins.", "Band gap (BEEF-vdW): 0.46 eV, direct, at Γ."]}, "run_times": {"this_calculation": ["VASP, BEEF-vdW single point, 3 runs (20 atoms): from 3.3 min (12 k-points, spin-polarised, light settings) to 4.2 min (48 k-points) on 32 vCPUs (AMD EPYC), summing to 11 min.", "The learned potential PET-OMat, finite-difference Hessian to precondition DFT's relaxation (20 atoms): 8 s on 4 vCPUs (Intel Xeon).", "VASP, BEEF-vdW relaxation (20 atoms, 24 k-points, 4 steps): 6.4 min on 32 vCPUs (AMD EPYC).", "VASP, BEEF-vdW single point with band energies (20 atoms, 40 k-points, bands at 78 k-points): 8.6 min on 32 vCPUs (AMD EPYC).", "Together these used 14 vCPU-hours."]}}